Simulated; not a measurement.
{"material": "CaPtGe", "space_group": "Pnma (62)", "method": "Plane-wave PAW DFT in our DFT code, on a perfect, fully ordered crystal, which may really be disordered, or stable only at another pressure or temperature. The main method, r²SCAN, relaxed it at 0 K within its space group, and searched its primitive cell for a lower electronic or magnetic state. Its Fermi surface is in r²SCAN, PBEsol, LAK (the meta-GGA of Lebeda, Aschebrock and Kümmel), HSE06 and r²SCAN with spin–orbit coupling, all from that structure and any moments, with no further search. Spin–orbit coupling is left out unless it's named. The interpolated bands were cut into sheets at a row of energies, for a thermal mean at 295 K, and Chambers's formula was summed over the electrons' semiclassical orbits on them, without magnetic breakdown. Except in any section on phonons, the scattering isn't calculated. Every state is assumed to have either the same mean free path λ or the same relaxation time, whose size then cancels from the weak-field Hall coefficient. In r²SCAN, PBEsol, LAK, HSE06 and r²SCAN with spin–orbit coupling the sheets are the program's coarser ones, since the run with the usual ones failed. The Hall tensors for assumed scattering in r²SCAN, PBEsol, LAK, HSE06 and r²SCAN with spin–orbit coupling, at 295 K, and any bands' parts of them, come instead from further runs, in which our own code summed the weak-field limit of Chambers's formula over the sheets' triangles, with no orbits. Those sheets were cut at the usual accuracy, though in r²SCAN, PBEsol, LAK, HSE06 and r²SCAN with spin–orbit coupling without the program's optional refinement.", "definitions": "The Hall tensor R is that of E = (R B) × J, and is negative for electrons. Its mean is a third of its trace. The Hall density is 1/|eR|, from that mean, and counts the carriers only for a single round pocket. ρλ is the resistivity times an equal path, and its mean is that of the mean conductivity. The Hall mobility is the size of the mean R over the mean resistivity, so in an anisotropic metal it mixes directions. It's left out where the anisotropy is extreme, or puts it above the mobility for every choice of axes. The ballistic conductance is per area of the named plane. x lies along a, y in the plane of a and b, and z at right angles to both.", "tests": "Our tests, as shares of a Hall tensor's largest component (or of 0.5e-10 m³/C, if that is more), for assumed scattering: in the main method, finer meshes and sheets moved about 4,000 metals' tensors at 0 K by a median 0.3%, about one in 100 by over 10%, and the worst by 56%. Our own sum over the triangles stands in for the orbits where the usual sheets failed, where ρλ differs over tenfold between directions, or where the tensors at 0 and 295 K lie very far apart. In PBEsol, VASP with BoltzTraP2 repeated 131 cells of up to 8 atoms within a median 2.5% for equal paths and 5% for equal times, though a tenth were over about 20% off, and the worst 73%. The finer settings moved the mean transverse magnetoresistance at 100 T nm by a median 0.3% of itself and up to 20%, where it's over 0.001%. HSE06's k-mesh is twice as coarse as the others', and neither it nor the phonons' meshes were tested.", "lab_check": "Our Hall coefficients missed their lab check, which was fixed beforehand for equal paths. In 15 nonmagnetic compounds at room temperature, two of them silicides and none an aluminide, the main method's differed from the measured ones by a median 59%, with one sign wrong, and 5 of 14 elements' signs were wrong too. For equal times the compounds' differed by 57%, with no sign wrong. With the phonons' own scattering they differed by 39%, with no sign wrong, in the 14 that gave a value. Most of the measurements are of films or were read off figures, and three doubtful ones were left out. Other studies of three of our worst misses, which we looked for only afterwards, differ from those used by up to tenfold and lie nearer to ours, so these figures may overstate our errors up to twofold.", "series": ["Crystals in Pnma with 4 Ge, 4 Pt and 4 X in the primitive cell: Hall coefficients", "Crystals in Pnma with 4 Ca, 4 Pt and 4 X in the primitive cell: Hall coefficients"], "doubts": ["Some of these results are doubtful; see the notes after them."], "with_the_phonons'_scattering": "Its phonons weren't calculated, so its stability is unchecked too.", "Hall_coefficient_at_295_K_for_assumed_scattering_1e-10_m3_C": {"r²SCAN": {"equal_mean_free_paths": {"field along a": 4.38, "field along b": -0.306, "field along c": -2.73, "mean": 0.448}, "equal_relaxation_times": {"field along a": 5.71, "field along b": -1.08, "field along c": 0.088, "mean": 1.57}}, "PBEsol": {"equal_mean_free_paths": {"field along a": 4.09, "field along b": -0.913, "field along c": -2.72, "mean": 0.151}, "equal_relaxation_times": {"field along a": 5.61, "field along b": -1.37, "field along c": -0.107, "mean": 1.38}}, "LAK": {"equal_mean_free_paths": {"field along a": 4.45, "field along b": -0.123, "field along c": -2.75, "mean": 0.527}, "equal_relaxation_times": {"field along a": 5.69, "field along b": -0.93, "field along c": 0.391, "mean": 1.72}}, "HSE06": {"equal_mean_free_paths": {"field along a": 4.15, "field along b": -0.255, "field along c": -3.22, "mean": 0.225}, "equal_relaxation_times": {"field along a": 4.95, "field along b": -1.06, "field along c": -0.128, "mean": 1.25}}, "r²SCAN with spin–orbit coupling": {"equal_mean_free_paths": {"field along a": 4.94, "field along b": -0.469, "field along c": -3.24, "mean": 0.41}, "equal_relaxation_times": {"field along a": 6.22, "field along b": -1.45, "field along c": -0.356, "mean": 1.47}}}, "its_mean_for_equal_paths": {"sign": "All 5 methods with a value have it positive, though they share that assumption.", "range_across_methods_1e-10_m3_C": 0.376, "as_percent_of_their_mean_size": 110.0}, "from_that_mean": {"r²SCAN": {"sign": "as of holes", "Hall_density_1e22_per_cm3": 13.9, "Hall_density_per_atom": 2.73, "Hall_mobility_for_each_nm_of_path_cm2_V_s": 0.257}, "LAK": {"sign": "as of holes", "Hall_density_1e22_per_cm3": 11.8, "Hall_density_per_atom": 2.32, "Hall_mobility_for_each_nm_of_path_cm2_V_s": 0.301}}, "by_band_in_r²SCAN_for_equal_paths": {"about": "The bands near the Fermi level, upwards in energy, but for those with next to no part. Two that a screw axis sticks together on a face of the zone count as one.", "bands": [{"percent_of_the_conductivity": 1.0, "part_of_the_mean_Hall_coefficient_1e-10_m3_C": 0.521}, {"percent_of_the_conductivity": 51.3, "part_of_the_mean_Hall_coefficient_1e-10_m3_C": 2.51}, {"percent_of_the_conductivity": 47.7, "part_of_the_mean_Hall_coefficient_1e-10_m3_C": -2.58}]}, "magnetoresistance": {"about": "The rise of the resistivity in a field, in % and to no finer than 0.001, for equal paths. It depends only on the field times the path. A mean is over fields and currents along x, y and z. These values have no lab check.", "transverse_mean": {"r²SCAN": {"100 T nm": 2.2, "1000 T nm": 37.0}, "PBEsol": {"100 T nm": 2.2, "1000 T nm": 39.0}, "LAK": {"100 T nm": 2.1, "1000 T nm": 36.0}, "HSE06": {"100 T nm": 2.1, "1000 T nm": 35.0}, "r²SCAN with spin–orbit coupling": {"100 T nm": 2.5, "1000 T nm": 45.0}}, "longitudinal_mean": {"r²SCAN": {"100 T nm": 0.82, "1000 T nm": 17.0}, "PBEsol": {"100 T nm": 0.86, "1000 T nm": 18.0}, "LAK": {"100 T nm": 0.78, "1000 T nm": 17.0}, "HSE06": {"100 T nm": 0.8, "1000 T nm": 16.0}, "r²SCAN with spin–orbit coupling": {"100 T nm": 0.57, "1000 T nm": 13.0}}, "in_r²SCAN_at_100_T_nm": {"field along x": {"current along x": 1.1, "current along y": 0.86, "current along z": 5.7}, "field along y": {"current along x": 1.1, "current along y": 0.44, "current along z": 2.4}, "field along z": {"current along x": 2.1, "current along y": 0.83, "current along z": 0.98}}}, "Fermi_surface": {"r²SCAN": {"rho_lambda_1e-16_ohm_m2": {"along a": 24.4, "along b": 13.8, "along c": 17.1, "mean": 17.5}, "mean_speed_1e5_m_s": 5.95, "ballistic_conductance_1e15_S_m2": {"(001)": 0.399, "(100)": 0.323, "(010)": 0.49, "(110)": 0.456, "(101)": 0.403, "(011)": 0.483, "(111)": 0.458}}, "PBEsol": {"rho_lambda_1e-16_ohm_m2": {"along a": 23.8, "along b": 14.0, "along c": 17.0, "mean": 17.4}, "mean_speed_1e5_m_s": 5.48, "ballistic_conductance_1e15_S_m2": {"(001)": 0.402, "(100)": 0.329, "(010)": 0.488, "(110)": 0.457, "(101)": 0.407, "(011)": 0.481, "(111)": 0.458}}, "LAK": {"rho_lambda_1e-16_ohm_m2": {"along a": 24.7, "along b": 13.7, "along c": 17.3, "mean": 17.5}, "mean_speed_1e5_m_s": 6.08, "ballistic_conductance_1e15_S_m2": {"(001)": 0.393, "(100)": 0.321, "(010)": 0.492, "(110)": 0.457, "(101)": 0.399, "(011)": 0.483, "(111)": 0.458}}, "HSE06": {"rho_lambda_1e-16_ohm_m2": {"along a": 25.3, "along b": 13.9, "along c": 17.0, "mean": 17.6}, "mean_speed_1e5_m_s": 7.0, "ballistic_conductance_1e15_S_m2": {"(001)": 0.398, "(100)": 0.316, "(010)": 0.486, "(110)": 0.45, "(101)": 0.398, "(011)": 0.482, "(111)": 0.455}}, "r²SCAN with spin–orbit coupling": {"rho_lambda_1e-16_ohm_m2": {"along a": 25.2, "along b": 13.7, "along c": 21.0, "mean": 18.7}, "mean_speed_1e5_m_s": 5.52, "ballistic_conductance_1e15_S_m2": {"(001)": 0.339, "(100)": 0.304, "(010)": 0.48, "(110)": 0.451, "(101)": 0.362, "(011)": 0.46, "(111)": 0.44}}}, "at_0_K": {"Hall_coefficient_1e-10_m3_C": {"r²SCAN": {"equal_mean_free_paths": {"field along a": 4.54, "field along b": -0.582, "field along c": -2.7, "mean": 0.419}, "equal_relaxation_times": {"field along a": 5.76, "field along b": -1.17, "field along c": 0.102, "mean": 1.56}}}, "largest_change_of_a_component_with_finer_meshes_and_sheets_in_r²SCAN": {"equal_mean_free_paths": {"1e-10_m3_C": 0.007, "percent_of_the_largest_component": 0.1}, "equal_relaxation_times": {"1e-10_m3_C": 0.008, "percent_of_the_largest_component": 0.1}}}, "copper_calculated_likewise": {"Hall_coefficient_at_295_K_1e-10_m3_C": {"with_the_phonons'_scattering": {"r²SCAN": -0.399, "PBEsol": -0.389, "RPBE": -0.477}, "equal_mean_free_paths": {"r²SCAN": -0.357, "PBEsol": -0.358, "LAK": -0.35, "HSE06": -0.375}, "equal_relaxation_times": {"r²SCAN": -0.452, "PBEsol": -0.453, "LAK": -0.444, "HSE06": -0.472}}, "transverse_magnetoresistance_at_100_T_nm_percent": {"r²SCAN": 0.027, "PBEsol": 0.027, "LAK": 0.027, "HSE06": 0.028}}, "structure_in_r²SCAN": {"conventional_cell": {"lengths_A": [7.1871, 4.4136, 7.4192], "angles_deg": [90.0, 90.0, 90.0]}, "primitive_vectors_A": [[7.1871, 0.0, 0.0], [0.0, 4.4136, 0.0], [0.0, 0.0, 7.4192]], "fractional_sites": [["Ca", 0.0067, 0.25, 0.1962], ["Ca", 0.4933, 0.75, 0.6962], ["Ca", 0.9933, 0.75, 0.8038], ["Ca", 0.5067, 0.25, 0.3038], ["Pt", 0.3028, 0.25, 0.9077], ["Pt", 0.1972, 0.75, 0.4077], ["Pt", 0.6972, 0.75, 0.0923], ["Pt", 0.8028, 0.25, 0.5923], ["Ge", 0.1809, 0.25, 0.5832], ["Ge", 0.3191, 0.75, 0.0832], ["Ge", 0.8191, 0.75, 0.4168], ["Ge", 0.6809, 0.25, 0.9168]]}, "notes_on_the_results": {"doubts": ["In HSE06 the program warned of a possible lower state, with a gap or unpaired spins, though true metals can get that warning too. None was searched for.", "For a field along at least one axis, the Hall coefficient's sign depends on the scattering.", "In r²SCAN its bands' parts of the mean Hall coefficient for equal paths nearly cancel, so unequal scattering could change even its sign."]}, "run_times": ["r²SCAN relaxation of the crystal, with a search for lower electronic states, in our DFT code (12 atoms): 505 s on 32 vCPUs (Intel Xeon).", "r²SCAN Fermi sheets at 295 K, with their orbits in a magnetic field, in our DFT code, in which at least one calculation stopped for want of memory: 146 s on 16 vCPUs (Intel Xeon).", "r²SCAN Fermi sheets at 295 K, with their orbits in a magnetic field, in our DFT code (12 atoms): 144 s on 16 vCPUs (Intel Xeon).", "r²SCAN Fermi sheets at 0 K, with their orbits in a magnetic field, in our DFT code, 2 runs (12 atoms): 29 to 195 s each on 16 vCPUs (AMD EPYC 9755, AMD EPYC 9R45).", "PBEsol Fermi sheets at 295 K, with their orbits in a magnetic field, in our DFT code, in which at least one calculation stopped for want of memory: 127 s on 16 vCPUs (AMD EPYC 9755).", "PBEsol Fermi sheets at 295 K, with their orbits in a magnetic field, in our DFT code (12 atoms): 64 s on 16 vCPUs (AMD EPYC).", "LAK Fermi sheets at 295 K, with their orbits in a magnetic field, in our DFT code, in which at least one calculation stopped for want of memory: 137 s on 16 vCPUs (AMD EPYC 9755).", "LAK Fermi sheets at 295 K, with their orbits in a magnetic field, in our DFT code (12 atoms): 158 s on 16 vCPUs (Intel Xeon).", "HSE06 Fermi sheets at 295 K, with their orbits in a magnetic field, in our DFT code, in which at least one calculation stopped for want of memory: 129 s on 16 vCPUs (AMD EPYC).", "HSE06 Fermi sheets at 295 K, with their orbits in a magnetic field, in our DFT code (12 atoms): 134 s on 16 vCPUs (AMD EPYC 9755).", "r²SCAN with spin–orbit coupling Fermi sheets at 295 K, with their orbits in a magnetic field, in our DFT code, in which at least one calculation stopped for want of memory: 423 s on 16 vCPUs (Intel Xeon).", "r²SCAN with spin–orbit coupling Fermi sheets at 295 K, with their orbits in a magnetic field, in our DFT code (12 atoms): 179 s on 16 vCPUs (Intel Xeon).", "r²SCAN Fermi sheets at 295 K, for the sum over their triangles, in our DFT code (12 atoms): 107 s on 16 vCPUs (AMD EPYC).", "PBEsol Fermi sheets at 295 K, for the sum over their triangles, in our DFT code (12 atoms): 78 s on 16 vCPUs (Intel Xeon).", "LAK Fermi sheets at 295 K, for the sum over their triangles, in our DFT code (12 atoms): 79 s on 16 vCPUs (AMD EPYC).", "HSE06 Fermi sheets at 295 K, for the sum over their triangles, in our DFT code (12 atoms): 112 s on 16 vCPUs (AMD EPYC).", "r²SCAN with spin–orbit coupling Fermi sheets at 295 K, for the sum over their triangles, in our DFT code (12 atoms): 142 s on 16 vCPUs (AMD EPYC)."]}